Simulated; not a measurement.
{"material": "amorphous GeO₂", "defect": "Bi in place of Ge", "method": "These results are calculated by density functional theory, in the hybrid HSE06 unless a key names another functional. The film is modelled by 6 periodic cells, with no surface, which were chosen from 11 for a low energy and a wide gap. First the learned potential PET-MAD-S 1.6 quenched them from the melt at about 60 K/ps, with springs to keep hot anions from pairing. r²SCAN then aged each by keeping whichever of over 100 local disturbances lowered it, and r²SCAN+rVV10 relaxed it to zero stress. Plain r²SCAN then relaxed its atoms once more. Each site is a random Ge atom of a cell. The film only relaxes about the defect, and isn't melted or annealed with it, so an impurity that was there during growth may be bonded otherwise. Our plane-wave PAW DFT code relaxed each charge at fixed volume and spin, first in r²SCAN (500 eV) from distorted starts and from the neighbouring charges' structures, and then in HSE06 (450 eV) from the best of those, at the k-point (¼, ¼, ¼), with Γ too for the band edges. Spin–orbit coupling and zero-point motion are left out. Charged cells have Kumagai and Oba's correction, and vertical levels that of Gake et al., both in our own code, with the film's dielectric constants from perturbation theory in r²SCAN, at Γ in one to three of its cells.", "known_error": "In our tests, mostly on vacancies, H and main-group guests in oxides and nitrides, a site's thermodynamic level in HSE06 moved by 0.05 eV in VASP at the same structures (root mean square), by 0.2 in a cell four times as large, and by 0.2 with 60% more starts, which moved a mean of six sites by 0.1. Most hardly moved, and a few by 1 eV or more. Those starts moved HSE06's vertical levels by 0.4 eV, and formation energies in both HSE06 and r²SCAN by 0.2, apart from two sites in Si₃N₄. Where we compared them, HSE06's gaps of such cells lay from about 1.5 eV under measured ones (SiO₂ and AlN) to about 1 over (Nb₂O₅), so whether a level near an edge is in a real film's gap isn't settled.", "check_against_measurements": "In HSE06, eleven vertical levels in amorphous oxides were 0.9 eV from measured absorption, photoemission and detrapping energies (root mean square), which misses our bar of 0.6, though an absorption also has the attraction that these leave out. The error in a change was 1.2 eV, against 2.1 for predicting none. HSE06's thermodynamic levels in two silicate glasses failed against redox potentials in melts: under 80% of pairs were in order, and changes were worse than predicting none. A melt compensates each charge and these cells don't, and the errors follow the defect's charge, by about 1 eV for each unit.", "warnings": [], "definitions": "A level is the Fermi level at which two relaxed charges are equal in energy, whatever barrier lies between them. A vertical level keeps the atoms of its first charge, and has no attraction between electron and hole. Each method's edges are its own highest filled and lowest empty levels of the same cell with nothing added. They can be tail states, and they and the film's own traps can lie on the miscoordinated atoms that a fast quench leaves. U is the level at which a charge gains an electron less that at which it loses one. It is given only at sites where every carrier is on or beside the defect, and the spin on the Bi changes in both steps with no bond between anions made or broken, so its mean needn't be the difference of the mean levels. A carrier counts as spread if under about half of it lies in a sphere of 15 atoms' volume. So small a cell can't hold a shallow, hydrogen-like state. A state with no unpaired electron is spin-restricted. Each method has its own state of each charge, which is the lowest that it found, except that one with a spread carrier has to be 0.7 eV lower to count, and one with a carrier trapped elsewhere 0.5 eV. Charges that weren't tried can be lower, as the film itself can trap further carriers. A bond is any contact within 0.45 Å of the covalent radii's sum that no third atom bridges at over 80°. Formation energies have the Fermi level at the method's own valence edge, and exchange atoms with rhombohedral Bi and Ge. They leave out what the glass itself gained, where undoing the defect shows a gain. If the Bi held all the change, its formal valence would be the charge plus 4. An atom's spin or share is that in its Voronoi cell.", "charges_tried": ["+1", "0", "−1", "−2"], "site": "1 of 6", "place_angstrom": [3.76, 1.46, 8.54], "bonds_of_the_Ge_that_was_there_in_r2scan": "O at 1.74, O at 1.75, O at 1.75, O at 1.75 Å", "the_host_cells_atoms_by_number_of_bonds_in_r2scan": {"Ge": {"4": 36}, "O": {"2": 72}}, "structure_before_relaxing_made_from_the_r2scan_host": {"lattice_angstrom": [[11.444, -0.068, -0.373], [-0.068, 12.42, 0.459], [-0.373, 0.459, 12.699]], "positions_angstrom": {"Ge1": [0.64, 10.19, 10.14], "Ge2": [9.76, 11.11, 5.65], "Ge3": [7.08, 12.01, 9.67], "Ge4": [5.91, 4.74, 8.58], "Ge5": [6.96, 0.12, 1.42], "Ge6": [3.32, 8.8, 7.38], "Ge7": [0.88, 7.41, 3.14], "Ge8": [10.49, 8.45, 7.55], "Ge9": [5.76, 1.45, 11.22], "Ge10": [6.03, 5.96, 5.7], "Ge11": [4.54, 4.21, 11.34], "Ge12": [0.27, 11.69, 3.42], "Ge13": [8.16, 3.76, 5.12], "Ge14": [1.44, 3.83, 12.11], "Ge15": [4.86, 7.42, 12.42], "Ge16": [2.68, 9.98, 2.54], "Ge17": [5.54, 9.24, 9.69], "Ge18": [11.09, 4.19, 6.23], "Ge19": [-0.17, 1.21, 6.78], "Ge20": [9.24, 10.26, 10.93], "Ge21": [9.39, 7.96, 2.38], "Ge22": [6.57, 2.08, 7.36], "Ge23": [7.41, 10.18, 3.67], "Ge24": [11.04, 1.77, 0.88], "Ge25": [1.26, 6.89, 6.11], "Ge26": [7.54, 7.35, 8.1], "Ge27": [8.21, 2.91, 2.11], "Ge28": [0.89, 6.27, 0.23], "Ge29": [9.81, 11.58, 0.73], "Ge30": [2.2, 9.34, 12.5], "Ge31": [4.9, 8.51, 4.62], "Ge32": [7.41, 5.89, 1.35], "Ge33": [0.74, 2.91, 9.08], "Ge34": [9.13, 7.42, 12.09], "Ge35": [1.94, 11.64, 7.79], "O36": [2.0, 11.35, 3.38], "O37": [0.73, 11.54, 9.04], "O38": [10.75, 7.72, 3.42], "O39": [8.85, 8.56, 10.79], "O40": [8.56, 11.0, 12.35], "O41": [9.99, 7.98, 0.74], "O42": [-0.13, 2.69, 5.87], "O43": [2.2, 10.05, 10.9], "O44": [10.34, 1.03, 12.32], "O45": [4.0, 8.82, 8.98], "O46": [7.2, 0.84, 10.44], "O47": [-0.19, 7.68, 6.62], "O48": [9.27, 7.39, 8.2], "O49": [3.12, 3.36, 11.92], "O50": [4.82, 2.18, 7.36], "O51": [8.93, 3.19, 3.67], "O52": [0.53, 3.16, 10.78], "O53": [8.59, 9.48, 2.59], "O54": [8.43, 6.52, 2.62], "O55": [9.79, 12.65, 6.44], "O56": [5.65, 8.4, 11.22], "O57": [6.99, 0.42, 7.7], "O58": [0.75, 5.27, 5.72], "O59": [0.22, 4.37, 8.26], "O60": [11.0, 10.74, 1.7], "O61": [6.97, 1.68, 2.2], "O62": [11.59, 8.7, 8.89], "O63": [5.23, 5.09, 7.0], "O64": [6.9, 4.88, 4.66], "O65": [10.4, 6.26, 11.86], "O66": [4.81, 5.71, 12.12], "O67": [1.22, 12.79, 6.71], "O68": [9.61, 2.77, 1.06], "O69": [6.83, 8.86, 8.59], "O70": [6.88, 6.09, 9.13], "O71": [2.57, 7.23, 7.22], "O72": [4.83, 6.77, 4.71], "O73": [4.55, 9.16, 6.2], "O74": [8.69, -0.15, 1.33], "O75": [0.0, 0.98, 2.76], "O76": [1.9, 7.39, 4.55], "O77": [6.58, 8.83, 4.34], "O78": [4.05, 9.3, 3.34], "O79": [2.1, 10.03, 7.13], "O80": [0.99, 2.8, 0.84], "O81": [7.37, 2.39, 5.86], "O82": [7.71, 6.5, 12.42], "O83": [2.35, 2.47, 8.58], "O84": [0.73, 8.37, 12.38], "O85": [6.99, 3.35, 8.51], "O86": [9.37, 4.56, 6.12], "O87": [4.39, 1.25, 10.16], "O88": [9.79, 9.9, 6.9], "O89": [6.29, 11.24, 2.87], "O90": [8.56, 11.1, 9.56], "O91": [7.15, 7.08, 6.42], "O92": [11.1, 10.93, 4.53], "O93": [5.89, 3.14, 11.66], "O94": [1.48, 8.75, 2.23], "O95": [4.52, 4.48, 9.6], "O96": [3.01, 10.24, 0.84], "O97": [10.94, 10.61, 10.99], "O98": [3.29, 8.02, 12.79], "O99": [8.21, 11.12, 4.89], "O100": [0.92, 6.08, 1.99], "O101": [5.96, 0.07, 0.0], "O102": [3.44, 12.25, 8.41], "O103": [5.73, 10.94, 10.03], "O104": [7.15, 4.21, 1.62], "O105": [1.58, 5.57, 12.19], "O106": [-0.32, 1.65, 8.48], "O107": [6.05, 6.98, 1.27], "Bi108": [3.76, 1.46, 8.54]}}, "gap_in_hse06_ev": 5.41, "gap_in_r2scan_ev": 4.13, "levels": [{"charges": "+1/0", "above_valence_edge_in_hse06_ev": 2.04, "below_conduction_edge_in_hse06_ev": 3.37, "above_valence_edge_in_r2scan_ev": 1.11}, {"charges": "0/−1", "above_valence_edge_in_hse06_ev": 3.02, "below_conduction_edge_in_hse06_ev": 2.39, "above_valence_edge_in_r2scan_ev": 2.16}, {"charges": "−1/−2", "above_valence_edge_in_hse06_ev": 6.12, "below_conduction_edge_in_hse06_ev": -0.71, "above_valence_edge_in_r2scan_ev": 5.05, "notes_on_hse06": ["Here it lies above the conduction edge, so charge −2 is at best metastable.", "Here a carrier lies mainly on the film's atoms beyond the defect's first neighbours at charge −2, in a trap that the film has anyway or that the defect made."]}], "vertical_levels": [{"from_charge": "+1", "to_charge": "0", "above_valence_edge_in_hse06_ev": 3.25, "below_conduction_edge_in_hse06_ev": 2.15}, {"from_charge": "0", "to_charge": "+1", "above_valence_edge_in_hse06_ev": 0.71, "below_conduction_edge_in_hse06_ev": 4.7}, {"from_charge": "0", "to_charge": "−1", "above_valence_edge_in_hse06_ev": 4.01, "below_conduction_edge_in_hse06_ev": 1.39}, {"from_charge": "−1", "to_charge": "0", "above_valence_edge_in_hse06_ev": 2.09, "below_conduction_edge_in_hse06_ev": 3.32}], "u_by_charge_in_hse06_ev": {"0": 0.97}, "states_in_hse06": [{"charge": "+1", "unpaired_electrons": 0, "lowest_of_the_charges_tried_at_fermi_levels": "below 2.04 eV", "formation_energy_in_r2scan_ev": 2.04, "correction_included_in_hse06_ev": 0.41, "bonds_of_the_added_Bi": "O at 1.98, O at 2.00, O at 2.00, O at 2.01, O at 2.44 Å", "unpaired_electrons_tried_in_either_method": [0], "starts": {"HSE06": 1, "r²SCAN": 7}, "largest_force_ev_per_angstrom": 0.006, "relaxed_positions_of_atoms_that_moved_over_0.15_angstrom": {"Ge4": [5.96, 4.65, 8.42], "Ge13": [8.23, 3.84, 4.99], "Ge15": [4.78, 7.36, 12.21], "Ge18": [10.97, 4.24, 6.33], "Ge22": [6.75, 2.05, 7.13], "Ge27": [8.34, 2.93, 2.03], "Ge33": [0.49, 3.0, 9.21], "O38": [10.65, 7.6, 3.43], "O42": [-0.39, 2.69, 6.05], "O44": [10.49, 0.96, 12.4], "O46": [7.14, 0.94, 10.34], "O47": [-0.22, 7.49, 6.7], "O50": [4.97, 2.24, 7.0], "O51": [9.04, 3.41, 3.54], "O52": [0.45, 3.17, 10.91], "O54": [8.23, 6.59, 2.54], "O55": [9.83, 12.51, 6.65], "O58": [0.9, 5.12, 6.01], "O59": [-0.21, 4.39, 8.44], "O61": [7.11, 1.71, 2.27], "O66": [4.67, 5.87, 11.3], "O67": [1.24, 12.97, 6.8], "O76": [1.82, 7.25, 4.59], "O80": [1.14, 2.73, 0.93], "O81": [7.63, 2.33, 5.68], "O82": [7.66, 6.63, 12.32], "O83": [2.15, 2.91, 8.52], "O85": [7.13, 3.35, 8.25], "O86": [9.34, 4.75, 5.99], "O87": [4.32, 1.19, 10.37], "O88": [9.75, 9.73, 6.84], "O92": [11.2, 10.97, 4.65], "O95": [4.64, 3.93, 9.4], "O98": [3.24, 7.96, 12.66], "O104": [7.28, 4.15, 1.4], "O106": [-0.31, 1.58, 8.64], "O107": [5.81, 6.57, 1.08], "Bi108": [3.79, 1.82, 8.55]}}, {"charge": "0", "unpaired_electrons": 1, "carriers": "on or beside the defect", "lowest_of_the_charges_tried_at_fermi_levels": "above 2.04 eV and below 3.02 eV", "formation_energy_in_r2scan_ev": 3.16, "bonds_of_the_added_Bi": "O at 2.07, O at 2.08, O at 2.13, O at 2.17 Å", "atoms_with_most_spin": [{"atom": "O83", "spin": 0.34, "from_the_added_atom_angstrom": 2.2, "bonds": "Ge at 1.75, Bi at 2.17 Å"}, {"atom": "O102", "spin": 0.2, "from_the_added_atom_angstrom": 2.1, "bonds": "Ge at 1.72, Bi at 2.13 Å"}, {"atom": "Bi108", "spin": 0.17}, {"atom": "O50", "spin": 0.13, "from_the_added_atom_angstrom": 2.1, "bonds": "Ge at 1.75, Bi at 2.07 Å"}], "unpaired_electrons_tried_in_either_method": [1], "starts": {"HSE06": 1, "r²SCAN": 12}, "largest_force_ev_per_angstrom": 0.051, "relaxed_positions_of_atoms_that_moved_over_0.15_angstrom": {"Ge4": [5.94, 4.65, 8.42], "Ge11": [4.53, 4.14, 11.18], "Ge13": [8.19, 3.79, 4.96], "Ge15": [4.79, 7.38, 12.23], "Ge18": [10.89, 4.2, 6.35], "Ge19": [-0.2, 1.17, 7.01], "Ge22": [6.71, 2.05, 7.11], "Ge25": [1.28, 6.7, 6.24], "Ge27": [8.29, 2.93, 1.97], "Ge33": [0.45, 3.11, 9.24], "O38": [10.64, 7.64, 3.48], "O42": [-0.45, 2.64, 6.12], "O44": [10.49, 0.97, 12.38], "O47": [-0.21, 7.4, 6.75], "O50": [4.98, 2.22, 6.94], "O51": [9.0, 3.36, 3.49], "O52": [0.34, 3.31, 10.95], "O54": [8.25, 6.58, 2.57], "O55": [9.88, 12.44, 6.77], "O58": [0.88, 5.02, 6.07], "O59": [-0.47, 4.38, 8.47], "O64": [6.79, 4.76, 4.61], "O66": [4.69, 5.82, 11.48], "O67": [1.26, 12.95, 6.83], "O76": [1.81, 7.17, 4.65], "O77": [6.61, 8.95, 4.47], "O79": [2.04, 9.96, 7.0], "O80": [1.13, 2.76, 0.93], "O81": [7.65, 2.3, 5.68], "O82": [7.68, 6.63, 12.35], "O83": [2.07, 3.25, 8.6], "O84": [0.69, 8.42, 12.52], "O85": [7.12, 3.37, 8.21], "O86": [9.32, 4.76, 5.87], "O88": [9.75, 9.66, 6.74], "O92": [11.22, 11.03, 4.66], "O94": [1.42, 8.76, 2.47], "O95": [4.63, 4.05, 9.41], "O99": [8.34, 11.21, 4.87], "O102": [3.53, 12.11, 8.18], "O104": [7.23, 4.19, 1.4], "O106": [-0.21, 1.57, 8.72], "O107": [5.86, 6.71, 1.12], "Bi108": [3.6, 1.71, 8.39]}}, {"charge": "−1", "unpaired_electrons": 0, "carriers": "on or beside the defect", "lowest_of_the_charges_tried_at_fermi_levels": "above 3.02 eV", "formation_energy_in_r2scan_ev": 5.32, "correction_included_in_hse06_ev": 0.18, "bonds_of_the_added_Bi": "O at 2.13, O at 2.13, O at 2.25, O at 2.34 Å", "unpaired_electrons_tried_in_either_method": [0, 2], "starts": {"HSE06": 1, "r²SCAN": 20}, "largest_force_ev_per_angstrom": 0.021, "relaxed_positions_of_atoms_that_moved_over_0.15_angstrom": {"Ge4": [5.96, 4.63, 8.38], "Ge7": [0.77, 7.35, 3.31], "Ge11": [4.47, 4.11, 11.13], "Ge13": [8.22, 3.78, 4.93], "Ge15": [4.76, 7.35, 12.18], "Ge18": [10.85, 4.18, 6.41], "Ge19": [-0.16, 1.17, 7.09], "Ge22": [6.73, 2.05, 7.06], "Ge23": [7.47, 10.3, 3.77], "Ge25": [1.27, 6.66, 6.3], "Ge27": [8.3, 2.93, 1.94], "Ge33": [0.43, 3.21, 9.32], "Ge35": [2.03, 11.55, 7.64], "O37": [0.82, 11.49, 8.93], "O38": [10.6, 7.62, 3.51], "O42": [-0.46, 2.62, 6.17], "O44": [10.51, 0.95, 12.4], "O47": [-0.2, 7.42, 6.77], "O50": [5.04, 2.25, 6.88], "O51": [9.02, 3.38, 3.45], "O52": [0.18, 3.38, 11.04], "O54": [8.2, 6.61, 2.56], "O55": [9.92, 12.43, 6.85], "O58": [0.87, 4.99, 6.18], "O59": [-0.65, 4.35, 8.52], "O60": [10.99, 10.74, 1.86], "O64": [6.79, 4.74, 4.6], "O66": [4.64, 5.8, 11.42], "O67": [1.26, 12.94, 6.84], "O68": [9.71, 2.72, 0.93], "O72": [4.94, 6.82, 4.59], "O76": [1.78, 7.1, 4.69], "O77": [6.61, 9.02, 4.53], "O79": [1.96, 9.9, 7.01], "O80": [1.16, 2.74, 0.97], "O81": [7.74, 2.27, 5.66], "O82": [7.67, 6.66, 12.34], "O83": [2.05, 3.44, 8.89], "O84": [0.67, 8.42, 12.58], "O85": [7.17, 3.39, 8.14], "O86": [9.33, 4.79, 5.81], "O88": [9.72, 9.65, 6.72], "O92": [11.22, 11.03, 4.68], "O94": [1.4, 8.75, 2.55], "O95": [4.66, 4.03, 9.37], "O99": [8.36, 11.27, 4.88], "O100": [0.81, 6.09, 2.1], "O102": [3.59, 12.01, 8.08], "O104": [7.25, 4.19, 1.37], "O105": [1.58, 5.61, 12.38], "O106": [-0.15, 1.61, 8.78], "O107": [5.82, 6.67, 1.07], "Bi108": [3.53, 1.74, 8.28]}}, {"charge": "−2", "unpaired_electrons": 1, "carriers": "some trapped elsewhere in the film", "formation_energy_in_r2scan_ev": 10.36, "correction_included_in_hse06_ev": 0.77, "bonds_of_the_added_Bi": "O at 2.11, O at 2.17, O at 2.18, O at 2.44 Å", "atoms_with_most_spin": [{"atom": "Ge35", "spin": 0.53, "from_the_added_atom_angstrom": 3.1, "bonds": "O at 1.73, O at 1.84, O at 1.90, O at 2.17 Å"}, {"atom": "O102", "spin": 0.12, "from_the_added_atom_angstrom": 2.2, "bonds": "Ge at 1.73, Bi at 2.18 Å"}, {"atom": "O67", "spin": 0.11, "from_the_added_atom_angstrom": 2.8, "bonds": "Ge at 1.75, Ge at 1.90 Å"}], "other_minima": [{"uncorrected_energy_over_this_in_hse06_ev": 0.28, "unpaired_electrons": 1, "carriers": "some spread over the cell"}], "unpaired_electrons_tried_in_either_method": [1], "starts": {"HSE06": 3, "r²SCAN": 18}, "largest_force_ev_per_angstrom": 0.022, "relaxed_positions_of_atoms_that_moved_over_0.15_angstrom": {"Ge1": [0.92, 10.29, 9.77], "Ge4": [5.95, 4.58, 8.41], "Ge6": [3.18, 8.51, 7.77], "Ge7": [0.87, 7.26, 3.47], "Ge8": [10.38, 8.51, 7.43], "Ge11": [4.53, 4.1, 11.18], "Ge13": [7.97, 3.74, 4.99], "Ge16": [2.57, 9.93, 2.67], "Ge17": [5.77, 9.09, 9.74], "Ge18": [10.5, 4.24, 6.62], "Ge19": [-0.22, 1.27, 7.22], "Ge20": [9.66, 10.31, 10.76], "Ge21": [9.28, 7.81, 2.7], "Ge22": [6.57, 1.94, 7.14], "Ge23": [7.37, 10.32, 4.01], "Ge24": [11.2, 1.81, 0.96], "Ge25": [1.2, 6.68, 6.43], "Ge26": [7.63, 7.16, 8.04], "Ge28": [0.93, 6.3, 0.48], "Ge29": [10.01, 11.61, 0.68], "Ge31": [4.71, 8.72, 4.86], "Ge33": [0.32, 3.27, 9.38], "Ge34": [9.2, 7.61, 12.33], "Ge35": [1.96, 11.63, 7.35], "O37": [0.98, 11.79, 8.9], "O38": [10.65, 7.27, 3.62], "O39": [9.18, 8.62, 10.94], "O40": [8.96, 11.03, 12.21], "O41": [9.81, 8.13, 1.07], "O42": [-0.81, 2.7, 6.35], "O43": [2.3, 9.83, 10.81], "O44": [10.64, 1.04, 12.41], "O45": [4.43, 8.31, 8.94], "O47": [0.1, 8.0, 6.68], "O48": [9.36, 7.18, 7.93], "O50": [4.89, 2.23, 7.02], "O51": [8.87, 3.36, 3.56], "O52": [0.19, 3.43, 11.13], "O53": [8.53, 9.23, 3.32], "O54": [8.19, 6.46, 2.7], "O55": [9.96, 12.41, 6.95], "O56": [5.69, 8.48, 11.37], "O58": [0.39, 5.17, 6.28], "O59": [-0.85, 4.44, 8.72], "O60": [10.99, 10.79, 1.87], "O61": [7.1, 1.6, 2.16], "O62": [11.01, 9.14, 8.91], "O64": [6.62, 4.78, 4.58], "O65": [10.37, 6.32, 12.33], "O66": [4.75, 5.76, 11.61], "O67": [1.27, 13.37, 6.96], "O69": [7.16, 8.65, 8.8], "O70": [6.97, 5.87, 9.01], "O71": [2.51, 6.9, 7.55], "O72": [4.9, 6.99, 4.69], "O73": [3.75, 9.14, 6.24], "O74": [8.77, -0.16, 1.15], "O76": [1.88, 6.9, 4.83], "O77": [6.25, 9.51, 5.06], "O79": [1.97, 9.65, 8.23], "O80": [1.18, 2.84, 1.04], "O81": [7.42, 2.22, 5.64], "O82": [7.71, 6.73, 12.47], "O83": [1.88, 3.48, 8.79], "O84": [0.66, 8.43, 12.7], "O85": [7.08, 3.25, 8.22], "O86": [8.94, 4.75, 6.03], "O87": [4.45, 1.05, 10.11], "O88": [9.47, 9.66, 6.5], "O89": [6.43, 11.17, 2.83], "O90": [8.71, 11.08, 9.51], "O92": [11.18, 11.14, 4.7], "O94": [1.26, 8.83, 2.9], "O95": [4.61, 4.14, 9.43], "O96": [2.8, 10.1, 0.94], "O97": [11.33, 10.73, 10.83], "O99": [8.31, 11.52, 4.84], "O100": [1.14, 6.09, 2.21], "O102": [3.56, 12.07, 7.8], "O103": [5.88, 10.81, 9.89], "O104": [7.24, 4.13, 1.36], "O105": [1.61, 5.65, 12.36], "O106": [-0.37, 1.7, 8.91], "O107": [5.83, 6.65, 1.22], "Bi108": [3.36, 1.59, 8.32]}}]}